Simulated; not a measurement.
{"formula": "Rb2SnI6", "space_group": "Fm-3m", "property": "dielectric response", "method": {"name": "r²SCAN perturbation theory for the field, and r²SCAN+rVV10 finite displacements for the vibrations, at 0 K", "program": "dft", "known_error": "In our tests against measurements, in r²SCAN, electronic permittivities were typically 5% off (81 crystals)."}, "notes": ["The remaining notes are on the crystal's structure and ground state.", "A real form can lie above another if it is made at high pressure or temperature. DFT can also misrank two forms, as r²SCAN puts rutile above anatase, and hcp Co above bcc.", "The ground state's two gaps alone don't show whether spin–orbit coupling has inverted the bands."], "caution": "Some of these results are doubtful; see the notes after them.", "structure": {"cell": {"a": 11.505}, "sites": [["Rb", "8c", 0.25, 0.25, 0.25], ["Sn", "4a", 0, 0, 0], ["I", "24e", 0.2489, 0, 0]], "relaxed_in": "r²SCAN+rVV10", "starting_structure": "a measured one from the Crystallography Open Database"}, "values": {"static_permittivity": null, "electronic_permittivity": null, "ionic_permittivity": null, "refractive_index": null, "principal_refractive_indices": null, "birefringence": null, "reflectance_below_the_gap": null, "electronic_polarisability_Å3_per_formula_unit": null, "static_permittivity_tensor": null, "electronic_permittivity_tensor": null, "born_charges_e": null, "infrared_active_frequencies_cm-1": null, "permittivity_that_each_adds": null, "other_optical_frequencies_cm-1": null, "highest_polar_longitudinal_frequency_cm-1": null}, "ground_state": {"method": "r²SCAN+rVV10", "program": "dft", "energy_above_hull_meV_per_atom": 11, "magnetic_order": "none"}, "notes_on_the_results": {"notes": ["The numbers that follow are only as calculated, and are too unsure to count as results. In r²SCAN+rVV10 the least direct gap is only 0.18 eV, under our limit of 0.3 eV, below which the response to a field may not be converged.", "Electronic permittivity ε∞, with the ions held: 4.62. Well below the gap and above the vibrations, the mean gives a refractive index of 2.149. The least direct gap is only 0.18 eV in r²SCAN+rVV10, whose gaps are usually too narrow, so the electronic permittivity and the figures that grow with it may be too large. In our tests r²SCAN's ε∞ was 7% above measurement in GaAs, but 29% in Cu₂O, whose band edge has d states.", "Born charges in e, as means over directions: Rb +1.32, Sn +3.76, I −1.07 (principal values −1.97, −0.61 and −0.61).", "The static permittivity is too unsure to count as a result. A vibration at Γ is imaginary, at 26i cm⁻¹, so in r²SCAN+rVV10 the crystal would distort, unless zero-point motion or heat holds it. The ions' response holds only at a minimum. Moving the atoms along the vibration at 26i cm⁻¹ would lower the space group to I4/m, R-3 or C2/m, or further, depending on how its components are combined. As calculated, the static permittivity would be 9.87.", "Optical vibrations at Γ, without the longitudinal shift, in cm⁻¹: 26i (×3), 37 (×3), 38* (×3), 47 (×3), 74 (×3), 84* (×3), 96 (×2), 133, 166* (×3). Those marked * are infrared-active. The lowest optical vibration's kinetic energy is 100% I, and the highest one's 69% Sn and 31% I. With the field that a long polar wave brings, the highest frequency in any direction is 181 cm⁻¹.", "Spin–orbit coupling may invert the bands, and these values, which leave it out, could then be far off.", "The remaining notes are on the crystal's structure and ground state.", "The crystal lies 11 meV per atom above another structure of this formula, one from Alexandria in space group P2_1/c.", "In r²SCAN+rVV10, a gap as narrow as this crystal's is often half the real one, or less."]}, "run_times": {"this_property": ["r²SCAN+rVV10 finite-difference Γ-point phonons with their ground state, 2 runs (9 atoms): 42 s (5×5×5 k-mesh) and 87 s (432 k-points) on 16 vCPUs (AMD EPYC).", "r²SCAN DFPT permittivity and Born charges with their ground state (9 atoms, 5×5×5 k-mesh, further k-points of its own for the field's response): 34 s on 16 vCPUs (AMD EPYC).", "Together these used 43 vCPU-minutes."]}}